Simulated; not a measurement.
{"formula": "V3SCl7", "space_group": "Cm", "property": "Bader charges", "method": {"name": "r²SCAN+U+rVV10 (U = 1 eV on V), with Bader's analysis of the density", "program": "our DFT code", "known_error": "In our tests on over 100 crystals, our DFT code's and VASP's mean charges of an element differed by 0.01 e in the median, and by about 0.3 e at most, in perchlorates, where our DFT code's match a calculation with all the electrons."}, "notes": ["Sites are numbered by element in the order of the structure's list, and are given only where an element's atoms differ by 0.05 e or more.", "A Bader charge is not an oxidation state: in a salt it's usually smaller, and in an alloy it also counts how the atoms share the space.", "Our own script averages the atoms' charges, and gives any maximum of the density on a bond between two like atoms of a non-metal or metalloid to those atoms.", "The remaining notes are on the crystal's structure and ground state.", "In our tests on five chlorides and bromides, the gap in r²SCAN with a U was up to 1.5 eV too narrow.", "r²SCAN+U+rVV10 can choose the wrong magnetic order, or give one to a crystal that really has none.", "With a U, an order of the d orbitals can distort a crystal far more than it really does."], "values": {"mean_charges_e": {"V": 1.72, "S": -0.89, "Cl": -0.61}, "charges_of_unlike_sites_e": {"Cl1": -0.6, "Cl2": -0.61, "Cl3": -0.65, "Cl4": -0.6, "Cl5": -0.6}, "mean_basin_volumes_Å3": {"V": 9.4, "S": 26.2, "Cl": 26.6}}, "structure": {"cell": {"a": 12.144, "b": 6.902, "c": 5.75, "beta": 90.56}, "sites": [["V", "2a", 0, 0, 0], ["V", "4b", 0.2432, 0.2386, 0.9935], ["S", "2a", 0.1629, 0, 0.7597], ["Cl", "2a", 0.3237, 0, 0.2411], ["Cl", "2a", 0.6653, 0, 0.7736], ["Cl", "2a", 0.8286, 0, 0.2412], ["Cl", "4b", 0.0815, 0.242, 0.2354], ["Cl", "4b", 0.4111, 0.2568, 0.775]], "relaxed_in": "r²SCAN+U+rVV10 (U = 1 eV on V)", "starting_structure": "a calculated one from the Alexandria database"}, "ground_state": {"method": "r²SCAN+U+rVV10", "program": "our DFT code", "energy_above_hull_meV_per_atom": 29, "magnetic_order": "antiferromagnetic"}, "notes_on_the_results": {"notes": ["The remaining notes are on the crystal's structure and ground state.", "The crystal's relaxation began in space group P3m1 with 11 atoms in the primitive cell, and didn't keep that symmetry."]}, "run_times": {"this_property": ["Our DFT code, r²SCAN+U+rVV10 single point with Bader charges (22 atoms, 96 k-points, spin-polarised): 98 s on 16 vCPUs (AMD EPYC)."]}}